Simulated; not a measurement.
{"formula": "Mn2Co2Ni2InGa", "space_group": "P-4m2", "property": "optical response and colour of a metal", "method": {"name": "r²SCAN", "program": "dft", "known_error": "In our tests on 21 metals, its reflectance near 633 nm missed the measured one by 4 percentage points in the median, but by 19 to 28 in copper, TiN and AuAl₂, and in an earlier test by 38 in VN."}, "notes": ["The spectrum is that of independent particles, without local fields or spin–orbit coupling. The free electrons' damping isn't calculated, but taken as 0.1 eV. The transitions between bands are smeared by 0.1 eV, and their lifetimes, which would smooth peaks and dips, are left out.", "A reflectance is a flat surface's at normal incidence, and the colour is that of its mirror reflection in daylight. They and ε are means over polarisations. The film is free-standing and has that mean ε, and the sunlight is AM1.5G. The sphere is far smaller than the wavelength, and a value for a range is a mean over photon energy. The dip is the lowest clear local minimum from 390 to 750 nm, and its place is only rough.", "These are the figures of the magnetic order that is given, and can change much with that order. The plasma energy and colour can be far off if the moments are false.", "The lowest plasmon is taken as the first energy at which ε₁ rises through zero with an ε₂ under 2, or under 5 if that zero is sharp. The strongest peak of energy loss can lie far higher. Over 8 eV ε₁ often grazes zero, so the plasmon can be many eV wide, and another zero could have counted. Its energy hasn't been tested against measurement.", "The remaining notes are on the crystal's structure and ground state.", "r²SCAN puts the magnetic metals Cr, Fe and Co too low in energy beside many of their compounds, so one that has been made can seem unstable, most of all where that element is among its competing phases.", "r²SCAN can give a metal moments that are too large, or that the real one lacks, and can choose the wrong order."], "values": {"unscreened_plasma_energy_of_free_electrons_eV": 5.41, "polarisation_of_plasmon_and_onset": "none, as they are those of the mean ε", "lowest_plasmon_eV": 14.59, "interband_onset_eV": null, "reflectance_percent": {"450 nm": 41, "550 nm": 53, "633 nm": 56, "650 nm": 56}, "permittivity_at_633_nm": {"ε1": -0.32, "ε2": 23}, "dip_in_reflectance": {"wavelength_nm": 470, "reflectance_percent": 39}, "interband_ε2": {"0.5 eV": 16, "0.75 eV": 5.4, "1 eV": 6.6, "1.25 eV": 10, "1.5 eV": 14, "2 eV": 21, "3 eV": 14, "5 eV": 6.8}, "plasmonic_quality_−ε1/ε2_at_633_nm": 0.01, "colour_CIELAB": {"L*": 78, "a*": -1, "b*": 12, "C*": 12}, "sunlight_absorbed_by_an_opaque_piece_percent": 45, "daylight_through_a_10_nm_film_percent": 26, "width_of_hyperbolic_range_eV": 0.0, "absorption_of_a_small_sphere_in_water_um2_per_um3": {"400 to 700 nm": 15, "700 to 1350 nm": 7.9}, "mean_interband_ε2_from_800_to_2500_nm": 8.9}, "structure": {"cell": {"a": 4.138, "c": 5.929}, "sites": [["Mn", "1a", 0, 0, 0], ["Mn", "1c", 0.5, 0.5, 0.5], ["Co", "2g", 0, 0.5, 0.2655], ["Ni", "2g", 0, 0.5, 0.7345], ["In", "1b", 0.5, 0.5, 0], ["Ga", "1d", 0, 0, 0.5]], "relaxed_in": "r²SCAN", "starting_structure": "a calculated one from the Open Quantum Materials Database"}, "ground_state": {"method": "r²SCAN", "program": "dft", "energy_above_hull_meV_per_atom": 41, "magnetic_order": "ferromagnetic"}, "notes_on_the_results": {"notes": ["The mean ε₁ first rises through zero at 1.22 eV, but with an ε₂ of 11 that is too damped to count as a plasmon. The lowest zero that is sharp, or has little loss, is the plasmon at 14.59 eV.", "Up to 8 eV, the mean ε₂ of the transitions between bands has local peaks of 25 at 1.9 eV and 17 at 3.2 eV. It is already over 1 at 0.3 eV, the lowest energy that is looked at, so no onset is given. A clear window, in which it stays under 1 just above the plasmon, is looked for only where the plasmon lies under 5 eV.", "At 633 nm, by axis, ε is 0.56 + 24i across c and −2.1 + 23i along c.", "Between 0.5 and 5 eV, a small sphere of it in water absorbs with its most prominent peak at 2.52 eV, where its cross-section for each volume is 23 μm² per μm³ and ε is −0.02 + 11i. By 5 eV that cross-section has risen further, to 69. The sphere's plasmon needs ε₁ near −3.5 and a small ε₂.", "From 6.03 eV to 6.22 eV, ε₁ is negative for one polarisation and positive for another, and that is the widest of several such stretches. But to count as hyperbolic it has to be larger in size than ε₂ in both, and no such range is 0.05 eV wide. Within that stretch it comes nearest at 6.17 eV, where ε is 0.19 + 6.9i across c and −0.18 + 6.7i along c."]}, "run_times": {"this_property": ["r²SCAN single point with independent-particle optics (8 atoms, 864 k-points, 135 bands, k·p interpolation between the k-points, spin-polarised): 4.9 min on 4 vCPUs (AMD EPYC)."]}}